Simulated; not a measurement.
{"fragment": "HCHO", "formula": "CH2O", "face": "HfN(100)", "about": "Part of a network of reactions for the thermal atomic layer deposition of HfN on itself. The slab was cut from the crystal at rev-vdW-DF2's lattice (a = 4.529 Å), and is 6.9 Å thick, with its lowest 50% of atoms held and Hf and N outermost. In rev-vdW-DF2 it had the lowest surface energy of 6 endings with the film's own formula, of 6 low-index faces that aren't polar, each in its smallest cell. In rev-vdW-DF2's tests of this slab with Cl, CO and an adatom, a finer k-mesh than the energies' moved an energy of adsorption by up to 0.02 eV (1.1%), a wider cell (where the site was the same) by 0.01 eV (0.6%), and more held layers by 0.07 eV (3.0%), where the percentages are of those energies' mean size. Its low work function can bring the program's warning of density in the vacuum, but 7.5 Å more vacuum moved the energies of NH₃, NH₂ and Br by at most 0.001 eV (0.1% of their binding). Vibrations are taken on a rigid slab, so by the reduced mass the stretch of a bond to one of its N, other than H's, can be a quarter or more too low.", "method": "Plane-wave PAW DFT. rev-vdW-DF2 made the structures and vibrations, from starts that learned potentials proposed, and r²SCAN+rVV10, optB88-vdW and RPBE are single points on those structures. optB88-vdW is close kin to rev-vdW-DF2, so their agreement shows little, and RPBE has no dispersion, so it binds large fragments too weakly. A star marks what is adsorbed. Each fragment is alone in its cell on a clean face, where a film that grows is crowded and rough. Energies are electronic, with no zero-point energy unless they say so. The slab is Hf40N40, with its lowest 40 atoms held, in a cell of 1.03 nm² by 22.5 Å, with a dipole correction. Its k-mesh is 2×2 shifted for structures and 3×3 for energies, which are extrapolated from a Gaussian smearing of 0.2 eV. Each energy had a search for lower electronic states. rev-vdW-DF2's also tested for a magnet, and the other methods have spin only where it found one. Free molecules and solids were relaxed in rev-vdW-DF2 too, in cells and meshes of their own, and each method has one cutoff for them and the slab. Atoms count as bonded within 1.22 times the sum of their covalent radii plus 0.1 Å, and hollows of different stacking aren't told apart. Wavenumbers are with the slab held still, so by the reduced mass the stretch of a bond to one of its atoms is too low, by up to about half where that atom is much the lighter.", "search": "The learned potential PET-MAD relaxed 40 starts, which were made by docking it at random sites. It then tried 16 changes to the lowest. Another learned potential relaxed 96 more starts. DFT relaxed 2 of the proposed structures.", "known_errors": ["Against 9 binding energies of H, O and small molecules on Ru, Rh and Ir, derived from measurements, the mean absolute error was 0.33 eV (29% of the mean size) in rev-vdW-DF2, 0.49 (43%) in r²SCAN+rVV10, 0.33 (29%) in optB88-vdW and 0.29 (25%) in RPBE. In rev-vdW-DF2, all of them were too strong. RPBE's error is mostly that of NH₃ and two alkanes, which it binds too weakly or not at all. In rev-vdW-DF2, 7 differences between them of over 0.2 eV (0.61 on average) were 25% off, and 100% had the right sign. So rev-vdW-DF2 missed our pass mark (0.2 eV and 25%, with differences under 50% off and 85% right in sign). Trends between faces are barely tested. No measured case had a halogen, a precursor or a large ligand, or was on Mo or a compound.", "A random 75 early fragments were searched again, about three times as hard and from another seed. In rev-vdW-DF2 that found a state over 0.1 eV lower (3% of a mean formation energy) in 6 of them, by at most 0.8 eV. The larger ones among them had had about 50 to 65 starts on PET-MAD, where later ones have 112."], "adsorption_energy_eV": {"reaction": "HCHO(g) → HCHO*", "rev-vdW-DF2": -2.37, "r²SCAN+rVV10": -2.88, "optB88-vdW": -2.55, "RPBE": -1.87, "range": "1.01 eV, 42% of their mean size (0.51 eV without RPBE)", "signs": "agree"}, "formation_energy_eV": {"reaction": "CH4(g) + H2O(g) → HCHO* + 2 H2(g)", "rev-vdW-DF2": -0.03, "r²SCAN+rVV10": -0.27, "optB88-vdW": -0.28, "RPBE": 0.5, "range": "0.78 eV, 289% of their mean size (0.25 eV without RPBE)", "signs": "differ, but only by RPBE's"}, "desorption": {"about": "Whole, by detailed balance with an ideal gas, assuming that every collision sticks with no barrier, on 15 sites a nm². It may react sooner. The adsorbate's atoms vibrate harmonically on a rigid slab, with imaginary modes and those under 50 cm⁻¹ raised to that, which understates the entropy of what is loosely bound.", "°C": [200, 300, 400], "rev-vdW-DF2_zero_point_change_on_adsorbing_eV": 0.06, "free_energy_of_adsorption_at_10_Pa_eV": {"rev-vdW-DF2": [-1.1, -0.85, -0.59], "r²SCAN+rVV10": [-1.61, -1.36, -1.11], "optB88-vdW": [-1.28, -1.03, -0.77], "RPBE": [-0.6, -0.35, -0.1]}, "log10_rate_constant_per_s": {"rev-vdW-DF2": [-7.6, -3.3, -0.4], "r²SCAN+rVV10": [-13.0, -7.8, -4.2], "optB88-vdW": [-9.5, -4.9, -1.7], "RPBE": [-2.3, 1.1, 3.4], "range": [10.7, 8.9, 7.6], "range_without_RPBE": [5.4, 4.5, 3.8]}}, "in_rev-vdW-DF2": {"bonded": "C to 1 Hf; O to 1 Hf", "bonds_to_the_slab_Å": {"C1–Hf(s)": [2.36], "O4–Hf(s)": [1.96]}, "own_bonds_Å": {"C1–H2": 1.11, "C1–H3": 1.11, "C1–O4": 1.46}, "bader_charge_e": -1.16, "bader_charges_e": {"C1": 0.03, "H2": -0.04, "H3": -0.04, "O4": -1.11}, "work_function_eV": {"clean": 2.87, "with_it": 3.38}, "d_band_centre_of_the_bonded_atoms_when_clean_eV": 1.44, "largest_move_of_a_slab_atom_Å": 0.3, "wavenumbers_cm-1": "132 190 207 386 471 506 869 1138 1149 1383 2835 2868", "structure_Å": "C1 0.00 0.00 2.21; H2 0.77 0.50 2.84; H3 -0.91 -0.06 2.85; O4 0.45 -1.36 1.98; Hf(s) -0.32 0.96 0.08; Hf(s) 0.68 -2.06 0.16"}, "run_times": ["a search for a fragment's poses with the learned potential PET-MAD (84 atoms): 133 s on 16 vCPUs (AMD EPYC).", "relaxations with a learned potential, and not DFT (84 atoms): 14 s on one shared H100.", "rev-vdW-DF2 relaxation of a slab, 3 runs (80 to 84 atoms): 41 to 253 s each on 16 vCPUs (AMD EPYC).", "rev-vdW-DF2 single point on a slab, with a search for lower electronic states, 3 runs (80 to 84 atoms): 29 to 457 s each on 16 vCPUs (AMD EPYC).", "r²SCAN+rVV10 single point on a slab, with a search for lower electronic states, 2 runs (80 to 84 atoms): 256 to 399 s each on 16 vCPUs (AMD EPYC, Intel Xeon).", "optB88-vdW single point on a slab, with a search for lower electronic states, 2 runs (80 to 84 atoms): 68 to 164 s each on 16 vCPUs (AMD EPYC, Intel Xeon).", "RPBE single point on a slab, with a search for lower electronic states, 2 runs (80 to 84 atoms): 51 to 91 s each on 16 vCPUs (AMD EPYC).", "rev-vdW-DF2 force constants of an adsorbate by finite differences in the DFT code (84 atoms): 488 s on 16 vCPUs (AMD EPYC)."]}